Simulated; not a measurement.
{"formula": "Ba2In2O5", "space_group": "Pmm2", "property": "band gap", "method": {"name": "HSE06, without phonons or spin–orbit coupling, but for the values that name the coupling", "program": "dft", "known_error": "In our tests on 31 oxides and halides of Zn, Cd, Ga, In, Ge, Sn or Sb, HSE06's gap was nearly always narrower than the measured one, by 0.55 eV on average."}, "notes": ["Coordinates of k are in the reciprocal axes of the conventional cell."], "caution": "The crystal's structure or ground state is in some doubt; see the notes after the results.", "structure": {"cell": {"a": 4.048, "b": 8.571, "c": 8.599}, "sites": [["Ba", "2g", 0, 0.2536, 0], ["Ba", "2g", 0, 0.2554, 0.4667], ["In", "1c", 0.5, 0, 0.2194], ["In", "1c", 0.5, 0, 0.7371], ["In", "1d", 0.5, 0.5, 0.2316], ["In", "1d", 0.5, 0.5, 0.727], ["O", "1a", 0, 0, 0.2854], ["O", "1a", 0, 0, 0.6585], ["O", "1b", 0, 0.5, 0.2115], ["O", "1c", 0.5, 0, 0.9774], ["O", "1d", 0.5, 0.5, 0.4883], ["O", "1d", 0.5, 0.5, 0.9646], ["O", "2h", 0.5, 0.2455, 0.2375], ["O", "2h", 0.5, 0.2547, 0.7204]], "relaxed_in": "r²SCAN", "starting_structure": "a calculated one from the Materials Project"}, "values": {"band_gap_eV": 1.53, "gap_type": "indirect", "valence_top_at": "zone-boundary point k = (0.5, 0, 0.5)", "conduction_bottom_at": "Γ", "least_direct_gap_eV": 2.33, "least_direct_gap_at": "Γ", "band_gap_with_spin_orbit_eV": 1.53}, "measured": ["Measured on Ba2In2O5 (Ima2): optical gap 2.94 eV (at an unstated temperature, by diffuse reflectance spectroscopy, on a polycrystal)."], "ground_state": {"method": "r²SCAN", "program": "dft", "energy_above_hull_meV_per_atom": 70, "band_gap_eV": 0.8, "magnetic_order": "none"}, "notes_on_the_results": {"notes": ["Spin–orbit coupling doesn't change the gap in r²SCAN on this structure, and so is taken not to change HSE06's.", "The remaining notes are on the crystal's structure and ground state.", "The crystal's relaxation began in space group Aem2 with 36 atoms in the primitive cell, and ended within 0.03 Å of the higher symmetry of space group Pmm2.", "Another structure of this formula, one from the Materials Project in space group Ima2, lies 69 meV per atom below the crystal."]}, "run_times": {"this_property": ["HSE06 single point with band energies (18 atoms, 72 k-points, bands at 1 k-point): 60 s on 16 vCPUs (Intel Xeon).", "r²SCAN+SOC single point with band energies (18 atoms, 60 k-points, with a search for the band edges over many further k-points): 76 s on 16 vCPUs (Intel Xeon).", "Together these used 36 vCPU-minutes.", "Of these, the runs added for a study of the band edges with spin–orbit coupling (methods run: r²SCAN+SOC) used 20 vCPU-minutes.", "A calculation may also rest on runs that weren't added for it."]}}